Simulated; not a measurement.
{"formula": "YSc2Ni", "space_group": "Pnma", "property": "Bader charges", "method": {"name": "r²SCAN, with Bader's analysis of the density", "program": "our DFT code", "known_error": "In our tests on over 100 crystals, our DFT code's and VASP's mean charges of an element differed by 0.01 e in the median, and by about 0.3 e at most, in perchlorates, where our DFT code's match a calculation with all the electrons."}, "notes": ["A Bader charge is not an oxidation state: in a salt it's usually smaller, and in an alloy it also counts how the atoms share the space.", "Our own script averages the atoms' charges, and gives any maximum of the density on a bond between two like atoms of a non-metal or metalloid to those atoms.", "Electrons between the atoms, as in an electride, count as an atom's unless the density has a maximum there."], "caution": "The crystal's structure or ground state is in some doubt; see the notes after the results.", "structure": {"cell": {"a": 6.498, "b": 9.365, "c": 5.927}, "sites": [["Y", "4c", 0.0291, 0.25, 0.13], ["Sc", "8d", 0.1705, 0.0638, 0.6779], ["Ni", "4c", 0.3925, 0.25, 0.9175]], "relaxed_in": "r²SCAN", "starting_structure": "a calculated one from the Alexandria database"}, "values": {"mean_charges_e": {"Y": 1.14, "Sc": 0.8, "Ni": -2.74}, "mean_basin_volumes_Å3": {"Y": 20.3, "Sc": 18.9, "Ni": 32.1}}, "ground_state": {"method": "r²SCAN", "program": "our DFT code", "energy_above_hull_meV_per_atom": 23, "magnetic_order": "ferromagnetic", "kind_of_order_is_decided_in_this_method": false}, "notes_on_the_results": {"notes": ["The remaining notes are on the crystal's structure and ground state.", "The magnetic order is undecided, since a rougher run with opposed spins, which are slight within the atomic spheres, ended near or below parallel spins and wasn't followed up. DFT often gives a metal weak moments that the real one lacks, so this one's may not be real."]}, "run_times": {"this_property": ["Our DFT code, r²SCAN single point with Bader charges (16 atoms, 240 k-points, spin-polarised): 73 s on 16 vCPUs (AMD EPYC)."]}}